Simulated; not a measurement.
{"formula": "TiNi4Ga", "space_group": "C2/m", "property": "Bader charges", "method": {"name": "r²SCAN, with Bader's analysis of the density", "program": "our DFT code", "known_error": "In our tests on over 100 crystals, our DFT code's and VASP's mean charges of an element differed by 0.01 e in the median, and by about 0.3 e at most, in perchlorates, where our DFT code's match a calculation with all the electrons."}, "notes": ["Sites are numbered by element in the order of the structure's list, and are given only where an element's atoms differ by 0.05 e or more.", "A Bader charge is not an oxidation state: in a salt it's usually smaller, and in an alloy it also counts how the atoms share the space.", "Our own script averages the atoms' charges, and gives any maximum of the density on a bond between two like atoms of a non-metal or metalloid to those atoms.", "Electrons between the atoms, as in an electride, count as an atom's unless the density has a maximum there."], "values": {"mean_charges_e": {"Ti": 1.42, "Ni": -0.39, "Ga": 0.14}, "charges_of_unlike_sites_e": {"Ni1": -0.43, "Ni2": -0.36}, "mean_basin_volumes_Å3": {"Ti": 8.9, "Ni": 12.2, "Ga": 12.3}}, "structure": {"cell": {"a": 8.303, "b": 3.381, "c": 5.307, "beta": 109.55}, "sites": [["Ti", "2a", 0, 0, 0], ["Ni", "4i", 0.3333, 0, 0.1663], ["Ni", "4i", 0.3355, 0, 0.6661], ["Ga", "2c", 0, 0, 0.5]], "relaxed_in": "r²SCAN", "starting_structure": "a calculated one from the Alexandria database"}, "ground_state": {"method": "r²SCAN", "program": "our DFT code", "energy_above_hull_meV_per_atom": 90, "magnetic_order": "none"}, "run_times": {"this_property": ["Our DFT code, r²SCAN single point with Bader charges (6 atoms, 1,280 k-points): 54 s on 4 vCPUs (Intel Xeon)."]}}